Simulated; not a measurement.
{"material": "MgS₀.₃₁₂₅Se₀.₁₂₅Te₀.₅₆₂₅/In₀.₄₃₇₅Ga₀.₅₆₂₅P₀.₃₁₂₅Sb₀.₆₈₇₅ on GaSb(110)", "family": "junctions between semiconductors of different families", "design": {"substrate": "GaSb", "face": "110", "first": "MgS0.3125Se0.125Te0.5625", "second": "In0.4375Ga0.5625P0.3125Sb0.6875"}, "junction": "MgS₀.₃₁₂₅Se₀.₁₂₅Te₀.₅₆₂₅/In₀.₄₃₇₅Ga₀.₅₆₂₅P₀.₃₁₂₅Sb₀.₆₈₇₅ on GaSb(110)", "substrate": "GaSb", "face": "110", "method": "VASP. Each layer is strained to the substrate's lattice and relaxed in r²SCAN+rVV10. Its band edges are HSE06's, plus the shift that spin–orbit coupling gives the valence edge in r²SCAN. A superlattice of the two, relaxed in r²SCAN, lines them up. An alloy's conduction edge is the centre of its lowest unfolded valley. Its valence edge comes from the centre of its cell's three top levels, split again by the standard three-band formula, with its parents' calculated splitting under this strain and the cell's own strength of spin–orbit coupling.", "check_against_measurements": {"summary": "Against 14 measured junctions between families, the barrier for holes missed by 0.38 eV on average and by up to 0.75. Ten have germanium or its tin alloy as one side, six of them from one laboratory, and all ten steps came out too large in size. Only two join a III–V to a II–VI, and both came out about 0.2 eV too small. The other two, with silicon and copper chloride, came out 0.6 eV too small, and silicon-rich layers were left out of these rules after that was seen. Ten were measured on (001), where the offset depends on the interface's make-up, and all were calculated on (110). Barriers for electrons missed by 0.34 on average, their changes were no better than predicting none, and the gaps weren't scored.", "properties": {"barrier for holes": {"bar": "missed, with values 0.38 eV off on average against a bar of 0.34, though its error in a change is 0.17 where predicting no change has 0.49", "least_change_taken_as_resolved": "0.65 eV"}}, "failed": {"barrier for electrons": "an error in a change of 0.34 eV, against a bar of 0.17 and 0.33 for predicting no change"}}, "limits": "The atoms are at rest and the interfaces abrupt. Each layer is taken as coherent and uniform, whether or not it could be grown so. This method's gaps are mostly too small, by up to about 0.3 eV in cubic III–V compounds, 0.5 in cubic II–VI ones and 0.9 in ZnO, so it can close a narrow gap that is really open. Real interfaces between families mix and dope each other, which is left out. Against the centre of the top levels in cells of 256 atoms, in r²SCAN without spin–orbit coupling, an alloy's valence edge was mostly within 0.04 eV, but up to 0.12 too low in alloys of very unlike anions, whose highest, partly localised level lay up to 0.18 above it. The small cell also mixes the valleys, so the conduction edge can lie 0.3 eV above the cell's lowest level, and is then uncertain by about 0.1.", "definition": "A barrier is the step in energy that a carrier meets in passing from the first layer into the second, as the mean of the superlattice's two interfaces. For electrons it is the second layer's conduction edge less the first's, and for holes the first layer's valence edge less the second's.", "barriers_eV": {"HSE06": {"electrons": -0.887, "holes": -1.573}, "HSE06 with spin–orbit coupling": {"electrons": -0.887, "holes": -1.576}}, "alignment_as_calculated": "of type I, with both carriers in the second layer", "first_layer": {"material": "MgS0.3125Se0.125Te0.5625", "cell": "one special quasirandom structure of 32 atoms", "unstrained_a_by_Vegards_law_A": 6.136, "mean_strain_in_plane_percent": -0.44, "strain_along_growth_axis_percent": 0.29, "mean_tensile_stress_in_plane_GPa": -0.0, "mean_bond_lengths_A": {"Mg–S": 2.494, "Mg–Se": 2.582, "Mg–Te": 2.769}, "band_gap_eV": {"HSE06": 3.022, "HSE06 with spin–orbit coupling": 2.856}, "HSE06_valleys_above_conduction_edge_eV": {"Γ": [0.0], "X": [0.43, 0.43, 0.37], "Δ": [0.6, 0.6, 0.55], "L": [1.24, 1.24, 1.18, 1.19]}, "splitting_of_top_two_valence_bands_from_its_parents_under_this_strain_eV": 0.033, "small_cells_own_highest_level_above_the_valence_edge_eV": 0.075, "structure_before_relaxing": {"cell_A": [[8.639, 0.0, 0.0], [0.0, 12.218, 0.0], [0.0, 0.0, 8.701]], "symbols": ["Mg", "S", "Mg", "Se", "Mg", "Te", "Mg", "Te", "Mg", "Te", "Mg", "S", "Mg", "Te", "Mg", "S", "Mg", "Se", "Mg", "Te", "Mg", "Te", "Mg", "Te", "Mg", "S", "Mg", "S", "Mg", "Te", "Mg", "Te"], "positions_A": [[0.0, 0.0, 1.088], [0.0, 1.527, 3.263], [2.16, 3.054, 3.263], [2.16, 4.582, 1.088], [0.0, 0.0, 5.438], [0.0, 1.527, 7.613], [2.16, 3.054, 7.613], [2.16, 4.582, 5.438], [0.0, 6.109, 1.088], [0.0, 7.636, 3.263], [2.16, 9.164, 3.263], [2.16, 10.691, 1.088], [0.0, 6.109, 5.438], [0.0, 7.636, 7.613], [2.16, 9.164, 7.613], [2.16, 10.691, 5.438], [4.32, 0.0, 1.088], [4.32, 1.527, 3.263], [6.48, 3.054, 3.263], [6.48, 4.582, 1.088], [4.32, 0.0, 5.438], [4.32, 1.527, 7.613], [6.48, 3.054, 7.613], [6.48, 4.582, 5.438], [4.32, 6.109, 1.088], [4.32, 7.636, 3.263], [6.48, 9.164, 3.263], [6.48, 10.691, 1.088], [4.32, 6.109, 5.438], [4.32, 7.636, 7.613], [6.48, 9.164, 7.613], [6.48, 10.691, 5.438]]}, "structure_after_relaxing": {"cell_A": [[8.639, 0.0, 0.0], [0.0, 12.218, 0.0], [0.0, 0.0, 8.702]], "symbols": ["Mg", "S", "Mg", "Se", "Mg", "Te", "Mg", "Te", "Mg", "Te", "Mg", "S", "Mg", "Te", "Mg", "S", "Mg", "Se", "Mg", "Te", "Mg", "Te", "Mg", "Te", "Mg", "S", "Mg", "S", "Mg", "Te", "Mg", "Te"], "positions_A": [[0.015, -0.206, 1.297], [0.055, 1.377, 3.213], [2.078, 2.845, 3.132], [2.193, 4.534, 1.173], [0.186, -0.036, 5.24], [0.064, 1.351, 7.667], [2.189, 3.138, 7.729], [2.197, 4.542, 5.349], [0.12, 6.028, 1.09], [0.035, 7.769, 3.204], [2.306, 9.334, 3.247], [2.185, 10.726, 1.18], [-0.001, 6.193, 5.44], [0.06, 7.804, 7.672], [2.185, 9.59, 7.619], [2.177, 10.711, 5.344], [4.314, -0.203, 1.226], [4.269, 1.428, 3.21], [6.563, 2.693, 3.263], [6.441, 4.537, 1.181], [4.142, -0.039, 5.303], [4.277, 1.359, 7.663], [6.477, 2.989, 7.616], [6.444, 4.539, 5.35], [4.184, 6.188, 1.294], [4.246, 7.764, 3.211], [6.286, 9.144, 3.057], [6.461, 10.744, 1.188], [4.318, 6.343, 5.248], [4.269, 7.753, 7.672], [6.466, 9.41, 7.817], [6.471, 10.703, 5.346]]}}, "second_layer": {"material": "In0.4375Ga0.5625P0.3125Sb0.6875", "cell": "one special quasirandom structure of 32 atoms", "unstrained_a_by_Vegards_law_A": 6.086, "mean_strain_in_plane_percent": 0.38, "strain_along_growth_axis_percent": -0.31, "mean_tensile_stress_in_plane_GPa": 0.6, "mean_bond_lengths_A": {"Ga–P": 2.428, "Ga–Sb": 2.651, "In–P": 2.605, "In–Sb": 2.785}, "band_gap_eV": {"HSE06": 0.562, "HSE06 with spin–orbit coupling": 0.393}, "HSE06_valleys_above_conduction_edge_eV": {"Γ": [0.0], "L": [0.5, 0.47, 0.61, 0.59], "Δ": [1.01, 1.02, 0.87], "X": [1.09, 1.09, 0.94]}, "splitting_of_top_two_valence_bands_from_its_parents_under_this_strain_eV": 0.028, "small_cells_own_highest_level_above_the_valence_edge_eV": 0.051, "structure_before_relaxing": {"cell_A": [[8.639, 0.0, 0.0], [0.0, 12.218, 0.0], [0.0, 0.0, 8.587]], "symbols": ["In", "Sb", "Ga", "Sb", "Ga", "Sb", "In", "Sb", "In", "Sb", "In", "P", "In", "Sb", "In", "P", "Ga", "Sb", "Ga", "Sb", "Ga", "P", "Ga", "Sb", "Ga", "P", "Ga", "P", "Ga", "Sb", "In", "Sb"], "positions_A": [[0.0, 0.0, 1.073], [0.0, 1.527, 3.22], [2.16, 3.054, 3.22], [2.16, 4.582, 1.073], [0.0, 0.0, 5.367], [0.0, 1.527, 7.514], [2.16, 3.054, 7.514], [2.16, 4.582, 5.367], [0.0, 6.109, 1.073], [0.0, 7.636, 3.22], [2.16, 9.164, 3.22], [2.16, 10.691, 1.073], [0.0, 6.109, 5.367], [0.0, 7.636, 7.514], [2.16, 9.164, 7.514], [2.16, 10.691, 5.367], [4.32, 0.0, 1.073], [4.32, 1.527, 3.22], [6.48, 3.054, 3.22], [6.48, 4.582, 1.073], [4.32, 0.0, 5.367], [4.32, 1.527, 7.514], [6.48, 3.054, 7.514], [6.48, 4.582, 5.367], [4.32, 6.109, 1.073], [4.32, 7.636, 3.22], [6.48, 9.164, 3.22], [6.48, 10.691, 1.073], [4.32, 6.109, 5.367], [4.32, 7.636, 7.514], [6.48, 9.164, 7.514], [6.48, 10.691, 5.367]]}, "structure_after_relaxing": {"cell_A": [[8.639, 0.0, 0.0], [0.0, 12.218, 0.0], [0.0, 0.0, 8.58]], "symbols": ["In", "Sb", "Ga", "Sb", "Ga", "Sb", "In", "Sb", "In", "Sb", "In", "P", "In", "Sb", "In", "P", "Ga", "Sb", "Ga", "Sb", "Ga", "P", "Ga", "Sb", "Ga", "P", "Ga", "P", "Ga", "Sb", "In", "Sb"], "positions_A": [[-0.03, -0.223, 1.125], [0.035, 1.541, 3.278], [2.218, 3.003, 3.213], [2.296, 4.577, 1.165], [0.138, -0.096, 5.321], [-0.083, 1.441, 7.45], [2.357, 2.907, 7.514], [2.296, 4.606, 5.266], [-0.027, 6.054, 1.087], [-0.095, 7.879, 3.179], [2.356, 9.336, 3.222], [2.321, 10.803, 1.072], [-0.051, 6.108, 5.336], [0.042, 7.774, 7.529], [2.258, 9.422, 7.491], [2.235, 10.879, 5.36], [4.333, -0.08, 0.994], [4.296, 1.419, 3.214], [6.432, 2.945, 3.237], [6.338, 4.44, 1.07], [4.223, 0.033, 5.483], [4.38, 1.299, 7.543], [6.245, 2.832, 7.495], [6.328, 4.469, 5.368], [4.346, 6.21, 1.246], [4.406, 7.681, 3.187], [6.26, 9.234, 3.093], [6.3, 10.708, 1.187], [4.369, 6.241, 5.154], [4.305, 7.534, 7.497], [6.41, 9.305, 7.638], [6.433, 10.773, 5.264]]}}, "superlattice_before_relaxing": {"cell_A": [[8.639, 0.0, 0.0], [0.0, 12.218, 0.0], [0.0, 0.0, 34.565]], "symbols": ["Mg", "S", "Mg", "Se", "Mg", "Te", "Mg", "Te", "Mg", "Te", "Mg", "S", "Mg", "Te", "Mg", "S", "Mg", "Se", "Mg", "Te", "Mg", "Te", "Mg", "Te", "Mg", "S", "Mg", "S", "Mg", "Te", "Mg", "Te", "Mg", "S", "Mg", "Se", "Mg", "Te", "Mg", "Te", "Mg", "Te", "Mg", "S", "Mg", "Te", "Mg", "S", "Mg", "Se", "Mg", "Te", "Mg", "Te", "Mg", "Te", "Mg", "S", "Mg", "S", "Mg", "Te", "Mg", "Te", "In", "Sb", "Ga", "Sb", "Ga", "Sb", "In", "Sb", "In", "Sb", "In", "P", "In", "Sb", "In", "P", "Ga", "Sb", "Ga", "Sb", "Ga", "P", "Ga", "Sb", "Ga", "P", "Ga", "P", "Ga", "Sb", "In", "Sb", "In", "Sb", "Ga", "Sb", "Ga", "Sb", "In", "Sb", "In", "Sb", "In", "P", "In", "Sb", "In", "P", "Ga", "Sb", "Ga", "Sb", "Ga", "P", "Ga", "Sb", "Ga", "P", "Ga", "P", "Ga", "Sb", "In", "Sb"], "positions_A": [[0.015, 12.012, 1.297], [0.055, 1.377, 3.213], [2.078, 2.845, 3.132], [2.193, 4.534, 1.173], [0.186, 12.182, 5.24], [0.064, 1.351, 7.667], [2.189, 3.138, 7.729], [2.197, 4.542, 5.349], [0.12, 6.028, 1.09], [0.035, 7.769, 3.204], [2.306, 9.334, 3.247], [2.185, 10.726, 1.18], [8.639, 6.193, 5.44], [0.06, 7.804, 7.672], [2.185, 9.59, 7.619], [2.177, 10.711, 5.344], [4.314, 12.015, 1.226], [4.269, 1.428, 3.21], [6.563, 2.693, 3.263], [6.441, 4.537, 1.181], [4.142, 12.179, 5.303], [4.277, 1.359, 7.663], [6.477, 2.989, 7.616], [6.444, 4.539, 5.35], [4.184, 6.188, 1.294], [4.246, 7.764, 3.211], [6.286, 9.144, 3.057], [6.461, 10.744, 1.188], [4.318, 6.343, 5.248], [4.269, 7.753, 7.672], [6.466, 9.41, 7.817], [6.471, 10.703, 5.346], [0.015, 12.012, 9.999], [0.055, 1.377, 11.915], [2.078, 2.845, 11.835], [2.193, 4.534, 9.875], [0.186, 12.182, 13.942], [0.064, 1.351, 16.37], [2.189, 3.138, 16.432], [2.197, 4.542, 14.052], [0.12, 6.028, 9.793], [0.035, 7.769, 11.907], [2.306, 9.334, 11.95], [2.185, 10.726, 9.883], [8.639, 6.193, 14.142], [0.06, 7.804, 16.375], [2.185, 9.59, 16.322], [2.177, 10.711, 14.046], [4.314, 12.015, 9.928], [4.269, 1.428, 11.913], [6.563, 2.693, 11.966], [6.441, 4.537, 9.884], [4.142, 12.179, 14.005], [4.277, 1.359, 16.365], [6.477, 2.989, 16.318], [6.444, 4.539, 14.052], [4.184, 6.188, 9.996], [4.246, 7.764, 11.913], [6.286, 9.144, 11.759], [6.461, 10.744, 9.891], [4.318, 6.343, 13.95], [4.269, 7.753, 16.375], [6.466, 9.41, 16.519], [6.471, 10.703, 14.049], [8.61, 11.995, 18.53], [0.035, 1.541, 20.683], [2.218, 3.003, 20.618], [2.296, 4.577, 18.57], [0.138, 12.122, 22.726], [8.557, 1.441, 24.855], [2.357, 2.907, 24.919], [2.296, 4.606, 22.671], [8.613, 6.054, 18.492], [8.544, 7.879, 20.584], [2.356, 9.336, 20.627], [2.321, 10.803, 18.477], [8.588, 6.108, 22.741], [0.042, 7.774, 24.934], [2.258, 9.422, 24.896], [2.235, 10.879, 22.765], [4.333, 12.138, 18.399], [4.296, 1.419, 20.619], [6.432, 2.945, 20.642], [6.338, 4.44, 18.475], [4.223, 0.033, 22.888], [4.38, 1.299, 24.948], [6.245, 2.832, 24.9], [6.328, 4.469, 22.773], [4.346, 6.21, 18.651], [4.406, 7.681, 20.592], [6.26, 9.234, 20.498], [6.3, 10.708, 18.592], [4.369, 6.241, 22.559], [4.305, 7.534, 24.902], [6.41, 9.305, 25.043], [6.433, 10.773, 22.669], [8.61, 11.995, 27.11], [0.035, 1.541, 29.263], [2.218, 3.003, 29.198], [2.296, 4.577, 27.15], [0.138, 12.122, 31.306], [8.557, 1.441, 33.435], [2.357, 2.907, 33.499], [2.296, 4.606, 31.251], [8.613, 6.054, 27.072], [8.544, 7.879, 29.164], [2.356, 9.336, 29.207], [2.321, 10.803, 27.057], [8.588, 6.108, 31.321], [0.042, 7.774, 33.514], [2.258, 9.422, 33.476], [2.235, 10.879, 31.345], [4.333, 12.138, 26.979], [4.296, 1.419, 29.199], [6.432, 2.945, 29.222], [6.338, 4.44, 27.054], [4.223, 0.033, 31.468], [4.38, 1.299, 33.528], [6.245, 2.832, 33.48], [6.328, 4.469, 31.353], [4.346, 6.21, 27.231], [4.406, 7.681, 29.172], [6.26, 9.234, 29.078], [6.3, 10.708, 27.172], [4.369, 6.241, 31.139], [4.305, 7.534, 33.482], [6.41, 9.305, 33.623], [6.433, 10.773, 31.249]]}, "superlattice_after_relaxing": {"cell_A": [[8.639, 0.0, 0.0], [0.0, 12.218, 0.0], [0.0, 0.0, 34.565]], "symbols": ["Mg", "S", "Mg", "Se", "Mg", "Te", "Mg", "Te", "Mg", "Te", "Mg", "S", "Mg", "Te", "Mg", "S", "Mg", "Se", "Mg", "Te", "Mg", "Te", "Mg", "Te", "Mg", "S", "Mg", "S", "Mg", "Te", "Mg", "Te", "Mg", "S", "Mg", "Se", "Mg", "Te", "Mg", "Te", "Mg", "Te", "Mg", "S", "Mg", "Te", "Mg", "S", "Mg", "Se", "Mg", "Te", "Mg", "Te", "Mg", "Te", "Mg", "S", "Mg", "S", "Mg", "Te", "Mg", "Te", "In", "Sb", "Ga", "Sb", "Ga", "Sb", "In", "Sb", "In", "Sb", "In", "P", "In", "Sb", "In", "P", "Ga", "Sb", "Ga", "Sb", "Ga", "P", "Ga", "Sb", "Ga", "P", "Ga", "P", "Ga", "Sb", "In", "Sb", "In", "Sb", "Ga", "Sb", "Ga", "Sb", "In", "Sb", "In", "Sb", "In", "P", "In", "Sb", "In", "P", "Ga", "Sb", "Ga", "Sb", "Ga", "P", "Ga", "Sb", "Ga", "P", "Ga", "P", "Ga", "Sb", "In", "Sb"], "positions_A": [[-0.003, 11.951, 1.288], [0.057, 1.262, 3.25], [2.092, 2.688, 3.175], [2.22, 4.351, 1.224], [0.194, 12.044, 5.237], [0.054, 1.248, 7.631], [2.184, 3.02, 7.686], [2.192, 4.454, 5.332], [0.114, 5.793, 1.187], [0.034, 7.672, 3.206], [2.332, 9.245, 3.19], [2.225, 10.752, 1.175], [8.635, 6.1, 5.437], [0.059, 7.707, 7.658], [2.19, 9.475, 7.584], [2.184, 10.585, 5.311], [4.323, 12.121, 0.997], [4.274, 1.307, 3.166], [6.556, 2.543, 3.242], [6.401, 4.293, 1.075], [4.141, 12.051, 5.243], [4.275, 1.25, 7.602], [6.47, 2.888, 7.541], [6.442, 4.451, 5.271], [4.182, 6.03, 1.293], [4.26, 7.658, 3.174], [6.285, 9.066, 3.01], [6.41, 10.731, 1.186], [4.312, 6.251, 5.216], [4.272, 7.647, 7.642], [6.466, 9.303, 7.777], [6.471, 10.591, 5.318], [0.019, 11.884, 9.938], [0.059, 1.259, 11.837], [2.087, 2.716, 11.729], [2.195, 4.432, 9.807], [0.193, 12.048, 13.847], [0.03, 1.325, 16.209], [2.234, 3.008, 16.287], [2.208, 4.417, 13.923], [0.126, 5.924, 9.76], [0.053, 7.661, 11.874], [2.334, 9.217, 11.896], [2.193, 10.615, 9.835], [8.643, 6.043, 14.083], [0.041, 7.807, 16.21], [2.248, 9.496, 16.251], [2.2, 10.61, 13.972], [4.316, 11.91, 9.877], [4.275, 1.317, 11.866], [6.567, 2.576, 11.887], [6.446, 4.43, 9.815], [4.152, 12.078, 13.965], [4.322, 1.223, 16.384], [6.44, 2.978, 16.32], [6.443, 4.413, 13.981], [4.187, 6.076, 9.955], [4.268, 7.646, 11.884], [6.307, 9.034, 11.715], [6.459, 10.633, 9.846], [4.327, 6.207, 13.914], [4.296, 7.612, 16.37], [6.415, 9.354, 16.474], [6.465, 10.606, 13.981], [8.632, 11.976, 18.641], [0.031, 1.679, 20.664], [2.21, 3.168, 20.548], [2.302, 4.711, 18.457], [0.133, 12.265, 22.74], [8.549, 1.566, 24.887], [2.349, 3.03, 24.962], [2.298, 4.689, 22.68], [8.651, 6.23, 18.567], [8.55, 7.997, 20.676], [2.336, 9.437, 20.721], [2.293, 10.729, 18.496], [8.587, 6.179, 22.789], [0.037, 7.883, 24.966], [2.249, 9.548, 24.937], [2.233, 11.024, 22.816], [4.301, 12.007, 18.681], [4.287, 1.559, 20.667], [6.431, 3.107, 20.64], [6.363, 4.669, 18.524], [4.217, 0.186, 22.937], [4.371, 1.424, 25.003], [6.235, 2.947, 24.955], [6.316, 4.559, 22.825], [4.331, 6.322, 18.795], [4.396, 7.815, 20.684], [6.275, 9.338, 20.569], [6.32, 10.692, 18.609], [4.362, 6.337, 22.616], [4.297, 7.659, 24.942], [6.408, 9.428, 25.081], [6.425, 10.911, 22.714], [8.609, 12.131, 27.154], [0.032, 1.662, 29.33], [2.214, 3.134, 29.275], [2.294, 4.695, 27.206], [0.142, 12.255, 31.39], [8.556, 1.429, 33.606], [2.29, 2.962, 33.458], [2.284, 4.777, 31.313], [8.612, 6.181, 27.124], [8.534, 7.999, 29.227], [2.343, 9.448, 29.241], [2.314, 10.924, 27.102], [8.583, 6.298, 31.436], [0.07, 7.728, 33.795], [2.193, 9.444, 33.425], [2.222, 10.998, 31.384], [4.327, 12.257, 27.02], [4.297, 1.543, 29.228], [6.435, 3.08, 29.267], [6.338, 4.564, 27.095], [4.212, 0.161, 31.487], [4.356, 1.438, 33.496], [6.287, 2.834, 33.362], [6.342, 4.625, 31.381], [4.345, 6.331, 27.264], [4.404, 7.807, 29.196], [6.257, 9.364, 29.12], [6.3, 10.833, 27.212], [4.372, 6.407, 31.18], [4.272, 7.613, 33.541], [6.465, 9.285, 33.574], [6.439, 10.895, 31.3]]}, "run_times": ["r²SCAN+rVV10 relaxation of a strained layer in VASP, 2 runs (32 atoms): 1,595 to 2,547 s each on 16 vCPUs (AMD EPYC).", "r²SCAN and HSE06 levels of a strained layer in VASP, 2 runs (32 atoms): 1,426 to 2,747 s each on 16 vCPUs (AMD EPYC, Intel Xeon).", "r²SCAN levels of a strained layer, without and with spin–orbit coupling, in VASP, 2 runs (32 atoms): 904 to 982 s each on 16 vCPUs (AMD EPYC, Intel Xeon).", "r²SCAN relaxation of the superlattice in VASP (128 atoms): 6,692 s on 60 vCPUs (AMD EPYC)."]}